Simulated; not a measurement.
{"series": "Cl, at the dangling bond that H102 leaves in a stack of HfO₂/SiO₂ on Si(001), and in stacks of the same bonding, by the channel's share of Ge", "what_changes": "the channel's share of Ge", "about": "These values are gathered from the members' own records, and the series may have further members that aren't given here. A pair of members is compared in the methods that have both. The methods disagree on it if two put it in opposite orders, each by more than any stated margin, and it's otherwise too close to tell if one is within that margin. Signs are counted likewise. A percentage is null where the mean size is within the margin. Agreement between methods doesn't show that they're right.", "quantities": [{"quantity": "the binding energy against the free atoms or radicals, in eV, with the Fermi level at mid-gap in the material that each member names", "methods_and_checks": [{"for": ["0%: a dangling bond on Si, backed by two Si and one O, with Si"], "about": "Plane-wave PAW DFT, with waves that fade out about a cutoff of 510 eV and end at 561, the one k-point (¼, ¼, ¼) and 0.01 eV of Gaussian smearing. The meta-GGA r²SCAN and the screened hybrid HSE06 each relaxed all the atoms, at a fixed lattice. The learned potential PET-MAD proposed the forms. Each defect is in its lowest held charge, and a group such as OH is whole unless a note says otherwise. A layer's band edges are calculated apart, in the same functional on a k-mesh, and lined up by the potential at its inner atoms. They are the bulk material's, and lack a thin layer's confinement, though a monolayer's are those of the lone sheet. A crystal's have r²SCAN's shift from spin–orbit coupling, which nothing else has, and a glass's lie in the tails of its bands. Against 10 measured activation energies of H₂'s reaction with dangling bonds and of the H's loss, with zero-point terms, HSE06 was 0.35 eV off on average (16% of their size). That missed our marks, but beat predicting no change between like cases. The others' mean misses were: HISS 0.36 eV (17%), r²SCAN 0.39 eV (18%). At the Si and Ge of a channel, its barriers counted from H₂ in the gas were on average 0.33 eV too low (21%), and its energies to free an H atom 0.48 eV too high (18%). Some of the measured barriers count from H₂ dissolved in the oxide, which could move that first error by 0.1 eV (6%) either way. Those are all in Si, SiGe, SiC or SiO₂, and no other material's, passivant's or step's energy was checked. r²SCAN's anharmonic X–H stretches were on average 2.6% from 12 measured ones, some of them on free surfaces. That failed our check, as it did no better between like cases than predicting no change. Against 10 measured levels of dangling bonds at Si and SiC under SiO₂, HSE06 was 0.58 eV off on average (28% of the gap). That failed our check, as it did no better between like cases than predicting no change. On Si its +1/0 levels were on average 0.31 eV too low (28%), and its 0/−1 levels 0.13 eV too high (12%). On SiC those of a C adatom over a second-layer C, which may not be the measured centre, were 2.01 eV too high (62%). Against 46 measured levels of main-group defects in bulk crystals, placed in the middle of such stacks' channels, HSE06 gave a value for 43, and was 0.13 eV off on average (7% of the gap). That missed our marks, but beat predicting no change between like cases. Against 24 measured levels of transition metals placed likewise, HSE06 was 0.18 eV off on average (13% of the gap). That passed our check. Against 9 measured levels in insulators, which are less surely assigned, HSE06 gave a value for 7, and was 0.54 eV off on average (8% of the insulator's calculated gap), mostly too low. That missed our marks, but beat predicting no change between like cases. Against 36 measured valence offsets at insulators, HSE06 was 0.73 eV off on average (36% of their size), mostly too low. That missed our marks, but beat predicting no change between like cases. HSE06's isotropic hyperfine couplings were a median of 22% from 9 measured ones. That missed our marks, but beat predicting no change between like cases. For HfO₂/SiO₂ on Si(001), the HSE06 barrier for holes from Si into amorphous SiO₂, as a mean over its interfaces, is 0.61 eV (14%) under the median of 4 laboratories' measurements. For HfO₂/SiO₂ on Si(001), the HSE06 barrier for holes from amorphous HfO₂ into amorphous SiO₂, as a mean over its interfaces, is 0.54 eV (53%) under the median of 2 laboratories' measurements. For HfO₂/SiO₂ on Si(001), the HSE06 barrier for electrons from the valence edge of Si into amorphous SiO₂, as a mean over its interfaces, is 0.63 eV (15%) under the median of 2 laboratories' measurements. "}, {"for": ["25%: a dangling bond on Si, backed by one Ge, one O and one Si, with Si₀.₇₅Ge₀.₂₅"], "about": "Plane-wave PAW DFT, with waves that fade out about a cutoff of 510 eV and end at 561, the one k-point (¼, ¼, ¼) and 0.01 eV of Gaussian smearing. The meta-GGA r²SCAN and the screened hybrid HSE06 each relaxed all the atoms, at a fixed lattice. The learned potential PET-MAD proposed the forms. Each defect is in its lowest held charge, and a group such as OH is whole unless a note says otherwise. A layer's band edges are calculated apart, in the same functional on a k-mesh, and lined up by the potential at its inner atoms. They are the bulk material's, and lack a thin layer's confinement, though a monolayer's are those of the lone sheet. A crystal's have r²SCAN's shift from spin–orbit coupling, which nothing else has, and a glass's lie in the tails of its bands. Against 10 measured activation energies of H₂'s reaction with dangling bonds and of the H's loss, with zero-point terms, HSE06 was 0.35 eV off on average (16% of their size). That missed our marks, but beat predicting no change between like cases. The others' mean misses were: HISS 0.36 eV (17%), r²SCAN 0.39 eV (18%). At the Si and Ge of a channel, its barriers counted from H₂ in the gas were on average 0.33 eV too low (21%), and its energies to free an H atom 0.48 eV too high (18%). Some of the measured barriers count from H₂ dissolved in the oxide, which could move that first error by 0.1 eV (6%) either way. Those are all in Si, SiGe, SiC or SiO₂, and no other material's, passivant's or step's energy was checked. r²SCAN's anharmonic X–H stretches were on average 2.6% from 12 measured ones, some of them on free surfaces. That failed our check, as it did no better between like cases than predicting no change. Against 10 measured levels of dangling bonds at Si and SiC under SiO₂, HSE06 was 0.58 eV off on average (28% of the gap). That failed our check, as it did no better between like cases than predicting no change. On Si its +1/0 levels were on average 0.31 eV too low (28%), and its 0/−1 levels 0.13 eV too high (12%). On SiC those of a C adatom over a second-layer C, which may not be the measured centre, were 2.01 eV too high (62%). Against 46 measured levels of main-group defects in bulk crystals, placed in the middle of such stacks' channels, HSE06 gave a value for 43, and was 0.13 eV off on average (7% of the gap). That missed our marks, but beat predicting no change between like cases. Against 24 measured levels of transition metals placed likewise, HSE06 was 0.18 eV off on average (13% of the gap). That passed our check. Against 9 measured levels in insulators, which are less surely assigned, HSE06 gave a value for 7, and was 0.54 eV off on average (8% of the insulator's calculated gap), mostly too low. That missed our marks, but beat predicting no change between like cases. Against 36 measured valence offsets at insulators, HSE06 was 0.73 eV off on average (36% of their size), mostly too low. That missed our marks, but beat predicting no change between like cases. HSE06's isotropic hyperfine couplings were a median of 22% from 9 measured ones. That missed our marks, but beat predicting no change between like cases. For HfO₂/SiO₂ on Si₀.₇₅Ge₀.₂₅(001), the HSE06 barrier for holes from amorphous HfO₂ into amorphous SiO₂, as a mean over its interfaces, is 0.54 eV (53%) under the median of 2 laboratories' measurements. "}, {"for": ["50%: a dangling bond on Si, backed by one Ge, one O and one Si, with Si₀.₅Ge₀.₅"], "about": "Plane-wave PAW DFT, with waves that fade out about a cutoff of 510 eV and end at 561, the one k-point (¼, ¼, ¼) and 0.01 eV of Gaussian smearing. The meta-GGA r²SCAN and the screened hybrid HSE06 each relaxed all the atoms, at a fixed lattice. The learned potential PET-MAD proposed the forms. Each defect is in its lowest held charge, and a group such as OH is whole unless a note says otherwise. A layer's band edges are calculated apart, in the same functional on a k-mesh, and lined up by the potential at its inner atoms. They are the bulk material's, and lack a thin layer's confinement, though a monolayer's are those of the lone sheet. A crystal's have r²SCAN's shift from spin–orbit coupling, which nothing else has, and a glass's lie in the tails of its bands. Against 10 measured activation energies of H₂'s reaction with dangling bonds and of the H's loss, with zero-point terms, HSE06 was 0.35 eV off on average (16% of their size). That missed our marks, but beat predicting no change between like cases. The others' mean misses were: HISS 0.36 eV (17%), r²SCAN 0.39 eV (18%). At the Si and Ge of a channel, its barriers counted from H₂ in the gas were on average 0.33 eV too low (21%), and its energies to free an H atom 0.48 eV too high (18%). Some of the measured barriers count from H₂ dissolved in the oxide, which could move that first error by 0.1 eV (6%) either way. Those are all in Si, SiGe, SiC or SiO₂, and no other material's, passivant's or step's energy was checked. r²SCAN's anharmonic X–H stretches were on average 2.6% from 12 measured ones, some of them on free surfaces. That failed our check, as it did no better between like cases than predicting no change. Against 10 measured levels of dangling bonds at Si and SiC under SiO₂, HSE06 was 0.58 eV off on average (28% of the gap). That failed our check, as it did no better between like cases than predicting no change. On Si its +1/0 levels were on average 0.31 eV too low (28%), and its 0/−1 levels 0.13 eV too high (12%). On SiC those of a C adatom over a second-layer C, which may not be the measured centre, were 2.01 eV too high (62%). Against 46 measured levels of main-group defects in bulk crystals, placed in the middle of such stacks' channels, HSE06 gave a value for 43, and was 0.13 eV off on average (7% of the gap). That missed our marks, but beat predicting no change between like cases. Against 24 measured levels of transition metals placed likewise, HSE06 was 0.18 eV off on average (13% of the gap). That passed our check. Against 9 measured levels in insulators, which are less surely assigned, HSE06 gave a value for 7, and was 0.54 eV off on average (8% of the insulator's calculated gap), mostly too low. That missed our marks, but beat predicting no change between like cases. Against 36 measured valence offsets at insulators, HSE06 was 0.73 eV off on average (36% of their size), mostly too low. That missed our marks, but beat predicting no change between like cases. HSE06's isotropic hyperfine couplings were a median of 22% from 9 measured ones. That missed our marks, but beat predicting no change between like cases. For HfO₂/SiO₂ on Si₀.₅Ge₀.₅(001), the HSE06 barrier for holes from amorphous HfO₂ into amorphous SiO₂, as a mean over its interfaces, is 0.54 eV (53%) under the median of 2 laboratories' measurements. For HfO₂/SiO₂ on Si₀.₅Ge₀.₅(001), the HSE06 barrier for electrons from Si₀.₅Ge₀.₅ into amorphous SiO₂, as a mean over its interfaces, is 0.75 eV (24%) under one laboratory's measurement. "}], "members": [{"member": "0%: a dangling bond on Si, backed by two Si and one O, with Si", "note": "The stack was built round an H atom at this site, so a larger passivant may have less room than one that was there as the insulator grew.", "HSE06": 3.81, "HISS": 3.87, "r²SCAN": 3.98}, {"member": "25%: a dangling bond on Si, backed by one Ge, one O and one Si, with Si₀.₇₅Ge₀.₂₅", "note": "The stack was built round an H atom at this site, so a larger passivant may have less room than one that was there as the insulator grew.", "HSE06": 3.77, "HISS": 3.83, "r²SCAN": 3.94}, {"member": "50%: a dangling bond on Si, backed by one Ge, one O and one Si, with Si₀.₅Ge₀.₅", "note": "The stack was built round an H atom at this site, so a larger passivant may have less room than one that was there as the insulator grew.", "HSE06": 3.8, "HISS": 3.87, "r²SCAN": 3.97}], "agreement": {"margin": 0.05, "all methods": {"on_each_member's_sign": {"agree": 3, "disagree": 0}, "on_each_pair's_order": {"agree": 0, "disagree": 0, "too_close_to_tell": 3}}, "HISS against HSE06": {"on_each_member's_sign": {"agree": 3, "disagree": 0}, "on_each_pair's_order": {"agree": 0, "disagree": 0, "too_close_to_tell": 3}, "mean_difference": 0.0633, "mean_absolute_difference_as_percent_of_the_mean_size": 1.7, "mean_absolute_difference_in_changes_between_members_as_percent_of_their_mean_size": null}, "r²SCAN against HSE06": {"on_each_member's_sign": {"agree": 3, "disagree": 0}, "on_each_pair's_order": {"agree": 0, "disagree": 0, "too_close_to_tell": 3}, "mean_difference": 0.17, "mean_absolute_difference_as_percent_of_the_mean_size": 4.5, "mean_absolute_difference_in_changes_between_members_as_percent_of_their_mean_size": null}}}, {"quantity": "the energy that passivation takes up, in eV, with atoms exchanged with their elements and the Fermi level at mid-gap in the material that each member names", "methods_and_checks": [{"for": ["0%: a dangling bond on Si, backed by two Si and one O, with Si"], "about": "Plane-wave PAW DFT, with waves that fade out about a cutoff of 510 eV and end at 561, the one k-point (¼, ¼, ¼) and 0.01 eV of Gaussian smearing. The meta-GGA r²SCAN and the screened hybrid HSE06 each relaxed all the atoms, at a fixed lattice. The learned potential PET-MAD proposed the forms. Each defect is in its lowest held charge, and a group such as OH is whole unless a note says otherwise. A layer's band edges are calculated apart, in the same functional on a k-mesh, and lined up by the potential at its inner atoms. They are the bulk material's, and lack a thin layer's confinement, though a monolayer's are those of the lone sheet. A crystal's have r²SCAN's shift from spin–orbit coupling, which nothing else has, and a glass's lie in the tails of its bands. Against 10 measured activation energies of H₂'s reaction with dangling bonds and of the H's loss, with zero-point terms, HSE06 was 0.35 eV off on average (16% of their size). That missed our marks, but beat predicting no change between like cases. The others' mean misses were: HISS 0.36 eV (17%), r²SCAN 0.39 eV (18%). At the Si and Ge of a channel, its barriers counted from H₂ in the gas were on average 0.33 eV too low (21%), and its energies to free an H atom 0.48 eV too high (18%). Some of the measured barriers count from H₂ dissolved in the oxide, which could move that first error by 0.1 eV (6%) either way. Those are all in Si, SiGe, SiC or SiO₂, and no other material's, passivant's or step's energy was checked. r²SCAN's anharmonic X–H stretches were on average 2.6% from 12 measured ones, some of them on free surfaces. That failed our check, as it did no better between like cases than predicting no change. Against 10 measured levels of dangling bonds at Si and SiC under SiO₂, HSE06 was 0.58 eV off on average (28% of the gap). That failed our check, as it did no better between like cases than predicting no change. On Si its +1/0 levels were on average 0.31 eV too low (28%), and its 0/−1 levels 0.13 eV too high (12%). On SiC those of a C adatom over a second-layer C, which may not be the measured centre, were 2.01 eV too high (62%). Against 46 measured levels of main-group defects in bulk crystals, placed in the middle of such stacks' channels, HSE06 gave a value for 43, and was 0.13 eV off on average (7% of the gap). That missed our marks, but beat predicting no change between like cases. Against 24 measured levels of transition metals placed likewise, HSE06 was 0.18 eV off on average (13% of the gap). That passed our check. Against 9 measured levels in insulators, which are less surely assigned, HSE06 gave a value for 7, and was 0.54 eV off on average (8% of the insulator's calculated gap), mostly too low. That missed our marks, but beat predicting no change between like cases. Against 36 measured valence offsets at insulators, HSE06 was 0.73 eV off on average (36% of their size), mostly too low. That missed our marks, but beat predicting no change between like cases. HSE06's isotropic hyperfine couplings were a median of 22% from 9 measured ones. That missed our marks, but beat predicting no change between like cases. For HfO₂/SiO₂ on Si(001), the HSE06 barrier for holes from Si into amorphous SiO₂, as a mean over its interfaces, is 0.61 eV (14%) under the median of 4 laboratories' measurements. For HfO₂/SiO₂ on Si(001), the HSE06 barrier for holes from amorphous HfO₂ into amorphous SiO₂, as a mean over its interfaces, is 0.54 eV (53%) under the median of 2 laboratories' measurements. For HfO₂/SiO₂ on Si(001), the HSE06 barrier for electrons from the valence edge of Si into amorphous SiO₂, as a mean over its interfaces, is 0.63 eV (15%) under the median of 2 laboratories' measurements. "}, {"for": ["25%: a dangling bond on Si, backed by one Ge, one O and one Si, with Si₀.₇₅Ge₀.₂₅"], "about": "Plane-wave PAW DFT, with waves that fade out about a cutoff of 510 eV and end at 561, the one k-point (¼, ¼, ¼) and 0.01 eV of Gaussian smearing. The meta-GGA r²SCAN and the screened hybrid HSE06 each relaxed all the atoms, at a fixed lattice. The learned potential PET-MAD proposed the forms. Each defect is in its lowest held charge, and a group such as OH is whole unless a note says otherwise. A layer's band edges are calculated apart, in the same functional on a k-mesh, and lined up by the potential at its inner atoms. They are the bulk material's, and lack a thin layer's confinement, though a monolayer's are those of the lone sheet. A crystal's have r²SCAN's shift from spin–orbit coupling, which nothing else has, and a glass's lie in the tails of its bands. Against 10 measured activation energies of H₂'s reaction with dangling bonds and of the H's loss, with zero-point terms, HSE06 was 0.35 eV off on average (16% of their size). That missed our marks, but beat predicting no change between like cases. The others' mean misses were: HISS 0.36 eV (17%), r²SCAN 0.39 eV (18%). At the Si and Ge of a channel, its barriers counted from H₂ in the gas were on average 0.33 eV too low (21%), and its energies to free an H atom 0.48 eV too high (18%). Some of the measured barriers count from H₂ dissolved in the oxide, which could move that first error by 0.1 eV (6%) either way. Those are all in Si, SiGe, SiC or SiO₂, and no other material's, passivant's or step's energy was checked. r²SCAN's anharmonic X–H stretches were on average 2.6% from 12 measured ones, some of them on free surfaces. That failed our check, as it did no better between like cases than predicting no change. Against 10 measured levels of dangling bonds at Si and SiC under SiO₂, HSE06 was 0.58 eV off on average (28% of the gap). That failed our check, as it did no better between like cases than predicting no change. On Si its +1/0 levels were on average 0.31 eV too low (28%), and its 0/−1 levels 0.13 eV too high (12%). On SiC those of a C adatom over a second-layer C, which may not be the measured centre, were 2.01 eV too high (62%). Against 46 measured levels of main-group defects in bulk crystals, placed in the middle of such stacks' channels, HSE06 gave a value for 43, and was 0.13 eV off on average (7% of the gap). That missed our marks, but beat predicting no change between like cases. Against 24 measured levels of transition metals placed likewise, HSE06 was 0.18 eV off on average (13% of the gap). That passed our check. Against 9 measured levels in insulators, which are less surely assigned, HSE06 gave a value for 7, and was 0.54 eV off on average (8% of the insulator's calculated gap), mostly too low. That missed our marks, but beat predicting no change between like cases. Against 36 measured valence offsets at insulators, HSE06 was 0.73 eV off on average (36% of their size), mostly too low. That missed our marks, but beat predicting no change between like cases. HSE06's isotropic hyperfine couplings were a median of 22% from 9 measured ones. That missed our marks, but beat predicting no change between like cases. For HfO₂/SiO₂ on Si₀.₇₅Ge₀.₂₅(001), the HSE06 barrier for holes from amorphous HfO₂ into amorphous SiO₂, as a mean over its interfaces, is 0.54 eV (53%) under the median of 2 laboratories' measurements. "}, {"for": ["50%: a dangling bond on Si, backed by one Ge, one O and one Si, with Si₀.₅Ge₀.₅"], "about": "Plane-wave PAW DFT, with waves that fade out about a cutoff of 510 eV and end at 561, the one k-point (¼, ¼, ¼) and 0.01 eV of Gaussian smearing. The meta-GGA r²SCAN and the screened hybrid HSE06 each relaxed all the atoms, at a fixed lattice. The learned potential PET-MAD proposed the forms. Each defect is in its lowest held charge, and a group such as OH is whole unless a note says otherwise. A layer's band edges are calculated apart, in the same functional on a k-mesh, and lined up by the potential at its inner atoms. They are the bulk material's, and lack a thin layer's confinement, though a monolayer's are those of the lone sheet. A crystal's have r²SCAN's shift from spin–orbit coupling, which nothing else has, and a glass's lie in the tails of its bands. Against 10 measured activation energies of H₂'s reaction with dangling bonds and of the H's loss, with zero-point terms, HSE06 was 0.35 eV off on average (16% of their size). That missed our marks, but beat predicting no change between like cases. The others' mean misses were: HISS 0.36 eV (17%), r²SCAN 0.39 eV (18%). At the Si and Ge of a channel, its barriers counted from H₂ in the gas were on average 0.33 eV too low (21%), and its energies to free an H atom 0.48 eV too high (18%). Some of the measured barriers count from H₂ dissolved in the oxide, which could move that first error by 0.1 eV (6%) either way. Those are all in Si, SiGe, SiC or SiO₂, and no other material's, passivant's or step's energy was checked. r²SCAN's anharmonic X–H stretches were on average 2.6% from 12 measured ones, some of them on free surfaces. That failed our check, as it did no better between like cases than predicting no change. Against 10 measured levels of dangling bonds at Si and SiC under SiO₂, HSE06 was 0.58 eV off on average (28% of the gap). That failed our check, as it did no better between like cases than predicting no change. On Si its +1/0 levels were on average 0.31 eV too low (28%), and its 0/−1 levels 0.13 eV too high (12%). On SiC those of a C adatom over a second-layer C, which may not be the measured centre, were 2.01 eV too high (62%). Against 46 measured levels of main-group defects in bulk crystals, placed in the middle of such stacks' channels, HSE06 gave a value for 43, and was 0.13 eV off on average (7% of the gap). That missed our marks, but beat predicting no change between like cases. Against 24 measured levels of transition metals placed likewise, HSE06 was 0.18 eV off on average (13% of the gap). That passed our check. Against 9 measured levels in insulators, which are less surely assigned, HSE06 gave a value for 7, and was 0.54 eV off on average (8% of the insulator's calculated gap), mostly too low. That missed our marks, but beat predicting no change between like cases. Against 36 measured valence offsets at insulators, HSE06 was 0.73 eV off on average (36% of their size), mostly too low. That missed our marks, but beat predicting no change between like cases. HSE06's isotropic hyperfine couplings were a median of 22% from 9 measured ones. That missed our marks, but beat predicting no change between like cases. For HfO₂/SiO₂ on Si₀.₅Ge₀.₅(001), the HSE06 barrier for holes from amorphous HfO₂ into amorphous SiO₂, as a mean over its interfaces, is 0.54 eV (53%) under the median of 2 laboratories' measurements. For HfO₂/SiO₂ on Si₀.₅Ge₀.₅(001), the HSE06 barrier for electrons from Si₀.₅Ge₀.₅ into amorphous SiO₂, as a mean over its interfaces, is 0.75 eV (24%) under one laboratory's measurement. "}], "members": [{"member": "0%: a dangling bond on Si, backed by two Si and one O, with Si", "note": "The stack was built round an H atom at this site, so a larger passivant may have less room than one that was there as the insulator grew.", "HSE06": -2.51, "HISS": -2.67, "r²SCAN": -2.69}, {"member": "25%: a dangling bond on Si, backed by one Ge, one O and one Si, with Si₀.₇₅Ge₀.₂₅", "note": "The stack was built round an H atom at this site, so a larger passivant may have less room than one that was there as the insulator grew.", "HSE06": -2.46, "HISS": -2.63, "r²SCAN": -2.65}, {"member": "50%: a dangling bond on Si, backed by one Ge, one O and one Si, with Si₀.₅Ge₀.₅", "note": "The stack was built round an H atom at this site, so a larger passivant may have less room than one that was there as the insulator grew.", "HSE06": -2.49, "HISS": -2.66, "r²SCAN": -2.68}], "agreement": {"margin": 0.05, "all methods": {"on_each_member's_sign": {"agree": 3, "disagree": 0}, "on_each_pair's_order": {"agree": 0, "disagree": 0, "too_close_to_tell": 3}}, "HISS against HSE06": {"on_each_member's_sign": {"agree": 3, "disagree": 0}, "on_each_pair's_order": {"agree": 0, "disagree": 0, "too_close_to_tell": 3}, "mean_difference": -0.167, "mean_absolute_difference_as_percent_of_the_mean_size": 6.7, "mean_absolute_difference_in_changes_between_members_as_percent_of_their_mean_size": null}, "r²SCAN against HSE06": {"on_each_member's_sign": {"agree": 3, "disagree": 0}, "on_each_pair's_order": {"agree": 0, "disagree": 0, "too_close_to_tell": 3}, "mean_difference": -0.187, "mean_absolute_difference_as_percent_of_the_mean_size": 7.5, "mean_absolute_difference_in_changes_between_members_as_percent_of_their_mean_size": null}}}]}